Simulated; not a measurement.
{"formula": "C10H12Cl2CuN4O2", "space_group": "P-1", "property": "refractive index and optical absorption", "method": {"name": "r²SCAN+rVV10 by independent particles, moved to HSE06's gap, without excitons, local fields, phonons or spin–orbit coupling", "program": "dft", "known_error": "We have no test on magnets, and in our tests on 54 other crystals with direct gaps over 1.2 eV, it missed the refractive index measured below the gap by 3% on average."}, "notes": ["In a magnet one shift for all transitions is crude, and those within an ion's own shell, which colour many such crystals, are missing. Local fields, which are strong in a molecule or a molecular ion, would lower the index most along its bonds, and can halve the birefringence, though they hardly changed a carbonate's.", "The onsets share the error of HSE06's gap. In our tests on nine magnetic oxides of copper, HSE06's gap was always wider than the measured one, by 1.4 eV on average.", "Coordinates of k are in the reciprocal axes of the conventional cell.", "The remaining notes are on the crystal's structure and ground state.", "r²SCAN binds monovalent Cu in oxides too weakly against divalent Cu and the metal, by about 0.1 eV for each Cu atom in our test against measurement. So it makes Cu₂O unstable against CuO and Cu, though the real one is stable. r²SCAN binds monovalent Cu in halides too weakly against divalent Cu and the metal, by 0.3 to 0.5 eV for each Cu atom in our tests against measurement. So it makes the real CuCl, CuBr and CuI unstable, and halides with less Cu too stable.", "Without a U, the gap in r²SCAN+rVV10 of a compound with moments on an open d shell can be several times too narrow.", "r²SCAN+rVV10 can choose the wrong magnetic order, or give one to a crystal that really has none."], "caution": "The crystal's structure or ground state is in some doubt; see the notes after the results.", "structure": {"cell": {"a": 7.881, "b": 8.044, "c": 11.317, "alpha": 73.57, "beta": 74.69, "gamma": 72.18}, "sites": [["Cu", "2i", 0.171, 0.2886, 0.2651], ["C", "2i", 0.0847, 0.1605, 0.697], ["C", "2i", 0.1353, 0.2335, 0.7762], ["C", "2i", 0.2011, 0.3496, 0.5227], ["C", "2i", 0.2219, 0.3716, 0.7231], ["C", "2i", 0.2592, 0.4301, 0.5938], ["C", "2i", 0.2606, 0.5554, 0.0301], ["C", "2i", 0.3116, 0.5881, 0.2127], ["C", "2i", 0.3173, 0.7093, 0.9626], ["C", "2i", 0.3717, 0.7419, 0.1519], ["C", "2i", 0.3745, 0.8031, 0.0238], ["O", "2i", 0.0198, 0.1445, 0.3908], ["O", "2i", 0.3401, 0.8032, 0.5664], ["N", "2i", 0.1152, 0.219, 0.5729], ["N", "2i", 0.221, 0.4057, 0.3905], ["N", "2i", 0.2584, 0.495, 0.1526], ["N", "2i", 0.2978, 0.5323, 0.3414], ["H", "2i", 0.0395, 0.1538, 0.4724], ["H", "2i", 0.0162, 0.0529, 0.7341], ["H", "2i", 0.1134, 0.8282, 0.6042], ["H", "2i", 0.1064, 0.1837, 0.8771], ["H", "2i", 0.213, 0.4786, -0.0129], ["H", "2i", 0.2612, 0.4336, 0.7818], ["H", "2i", 0.3275, 0.5363, 0.5497], ["H", "2i", 0.3154, 0.7549, 0.8633], ["H", "2i", 0.366, 0.8743, 0.4809], ["H", "2i", 0.3964, 0.8489, 0.6139], ["H", "2i", 0.4084, 0.8129, 0.2061], ["H", "2i", 0.4191, 0.9225, -0.0283], ["Cl", "2i", 0.0938, 0.2157, 0.1105], ["Cl", "2i", 0.4528, 0.0521, 0.3006]], "relaxed_in": "r²SCAN+rVV10", "starting_structure": "a measured one from the Crystallography Open Database"}, "values": {"refractive_index_at_long_wavelengths": 1.91, "electronic_permittivity": 3.63, "refractive_index_at_589_nm": 2.06, "refractive_index_at_589_nm_by_polarisation": {"at 38° from a": 1.64, "at 25° from b": 2.02, "at 33° from c": 2.45}, "birefringence_at_long_wavelengths": 0.598, "birefringence_at_589_nm": 0.803, "abbe_number": null, "onset_of_direct_absorption_at_1_per_μm_eV": 2.52, "onset_above_band_gap_eV": 0.05, "onset_of_direct_absorption_at_10_per_μm_eV": 3.22, "direct_absorption_at_589_nm_per_μm": 0, "efficiency_of_an_ideal_solar_cell_0.5_μm_thick_by_direct_absorption_percent": 11.4}, "ground_state": {"method": "r²SCAN+rVV10", "program": "dft", "energy_above_hull_meV_per_atom": 263, "magnetic_order": "antiferromagnetic", "kind_of_order_is_decided_in_this_method": false}, "notes_on_the_results": {"notes": ["Every transition is moved up by 1.22 eV, which makes the least direct gap 2.52 eV, as in HSE06. The band gap in HSE06 is 2.47 eV, and without phonons nothing is absorbed between the two.", "The transition across r²SCAN+rVV10's least direct gap, at a point near k = (−0.17, 0.27, 0.43), is weak: its Kane energy 2|p|²/m is 0.03 eV, as a mean over polarisations. No transition at that point up to 3.0 eV higher has a mean Kane energy of 1 eV.", "Some polarisation reaches 1 per μm at 2.52 eV, and at 2.61 eV all of them do, a spread of 0.08 eV. The first polarisation lies at 49° from c and the last at 35° from a, 89° apart.", "Up to 10 eV, the mean ε₂, smoothed by 0.1 eV, has peaks of 1.0 at 2.7 eV, 4.2 at 3.7 eV, 1.5 at 4.6 eV and 2.1 at 7.1 eV.", "The mean index rises by 0.3683 from 656 to 486 nm, for an Abbe number of 2.9, which doesn't count, since the crystal absorbs at or near those wavelengths.", "Sunlight (AM1.5G) offers 6.5 mA/cm² above the band gap of 2.47 eV, of which a film 500 nm thick on a mirror, with no reflection at its front, absorbs 5.7 by direct transitions. With only the radiative loss of a perfect absorber with that gap, a film's efficiency would be 11.4%.", "The remaining notes are on the crystal's structure and ground state.", "Its volume ends 6% smaller than in the measured structure from which it began. The calculation leaves out thermal and zero-point expansion.", "The magnetic order is undecided, since the lowest states are too close to rank with confidence."]}, "run_times": {"this_property": ["HSE06 single point with band energies (62 atoms, 18 k-points, bands at 7 k-points, spin-polarised): 2.9 min on 32 vCPUs (Intel Xeon).", "r²SCAN+rVV10 single point with independent-particle optics (62 atoms, 75 k-points, 270 bands, k·p interpolation between the k-points, spin-polarised): 4.8 min on 16 vCPUs (AMD EPYC).", "r²SCAN+rVV10 single point with independent-particle optics (62 atoms, 75 k-points, 1 k-point for the optics, 75 empty bands, spin-polarised): 3.7 min on 16 vCPUs (AMD EPYC).", "Together these used 3.8 vCPU-hours."]}}